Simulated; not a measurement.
{"material": "amorphous B₅₃Si₄₇ oxynitride with 45% N", "nominal_atomic_percent": {"B": 21.93, "N": 26.38, "O": 32.24, "Si": 19.45}, "how_its_cells_were_made": "The learned potential PET-MAD-S 1.6 cooled 6 melts of about 100 atoms (starting temperature 3700 to 4200 K) at 100 to 120 K/ps, with its pressure corrected to DFT's, to 45% of their starting temperature, and then to 300 K in a few ps. VASP, in r²SCAN+rVV10 without spin, then relaxed each glass's atoms and volume at 0 K. Springs kept the hot anions from pairing. So fast a quench leaves more disorder than a real glass has, and the composition may really crystallise or unmix.", "caution": "Some of these results are doubtful; see the notes after them.", "cell": "Number 6 of 6. One cell's values scatter about the glass's.", "atoms_in_the_cell": {"B": 22, "N": 26, "O": 32, "Si": 19}, "structure": {"method": "A learned potential's quench, last relaxed in r²SCAN+rVV10 by our DFT code.", "cubic_cell_side_angstrom": 10.982, "positions_angstrom": {"B": [[9.82, 8.37, 1.26], [8.34, 4.48, 2.18], [8.51, 5.11, 7.7], [6.94, 5.99, 4.69], [7.69, 7.41, 7.2], [1.63, 5.47, 4.42], [9.03, 4.32, 4.34], [1.89, 5.43, 6.78], [5.82, 10.82, 1.81], [10.78, 9.57, 8.72], [1.87, 10.23, 7.86], [8.46, 9.8, 9.38], [10.54, 0.41, 4.43], [8.1, 6.75, 1.04], [6.53, 9.4, 7.82], [10.89, 4.74, 2.5], [2.75, 0.85, 8.08], [6.2, 4.24, 7.32], [5.9, 2.06, 5.89], [5.11, 9.15, 1.13], [7.76, 9.39, 0.63], [5.61, 0.33, 8.72]], "N": [[5.4, 3.22, 6.66], [8.43, 8.08, 0.83], [2.16, 5.88, 5.51], [4.43, 10.35, 1.63], [8.54, 6.49, 7.47], [8.0, 5.5, 1.28], [0.52, 0.14, 3.57], [5.59, 3.0, 0.77], [2.87, 10.8, 6.98], [5.66, 1.08, 9.75], [6.5, 9.67, 1.22], [0.36, 4.76, 1.09], [2.23, 6.41, 0.67], [1.65, 10.59, 1.12], [8.55, 10.3, 10.72], [2.11, 0.07, 9.1], [4.82, 1.1, 5.47], [5.89, 6.74, 4.79], [6.7, 8.33, 6.9], [1.18, 5.04, 3.22], [5.56, 10.47, 7.62], [2.93, 2.25, 7.9], [3.05, 4.73, 7.58], [9.59, 4.52, 3.0], [9.56, 0.65, 5.27], [9.47, 4.36, 8.49]], "O": [[10.09, 9.52, 1.88], [9.34, 3.4, 5.24], [5.63, 5.17, 8.16], [8.78, 1.94, 7.45], [3.22, 1.63, 0.68], [3.06, 3.01, 5.17], [3.56, 3.73, 10.12], [10.77, 7.43, 1.14], [0.2, 9.59, 10.03], [7.98, 5.25, 4.61], [2.64, 8.76, 10.31], [4.29, 7.16, 7.0], [9.65, 1.78, 9.81], [4.67, 7.93, 0.7], [7.37, 3.11, 9.45], [10.26, 0.96, 1.22], [1.02, 3.84, 9.3], [3.87, 6.59, 9.53], [7.52, 4.31, 7.11], [7.77, 1.69, 0.55], [5.06, 2.91, 3.48], [7.2, 9.4, 9.0], [7.15, 1.89, 5.48], [0.73, 9.49, 7.69], [6.28, 0.93, 2.46], [9.45, 9.66, 8.44], [0.68, 5.54, 7.37], [4.63, 9.23, 5.45], [3.12, 1.08, 3.21], [7.51, 3.44, 2.63], [3.24, 4.03, 1.7], [0.09, 6.29, 9.74]], "Si": [[3.96, 1.97, 4.23], [3.92, 3.07, 0.58], [1.7, 10.09, 10.46], [3.06, 0.37, 1.72], [2.55, 3.57, 8.9], [9.12, 0.91, 0.1], [2.0, 5.03, 1.68], [6.57, 2.23, 10.56], [3.68, 3.21, 6.66], [0.15, 10.79, 2.02], [8.84, 2.78, 8.81], [5.33, 7.83, 5.91], [4.25, 5.99, 8.1], [6.18, 2.57, 2.34], [8.76, 1.94, 5.83], [4.41, 10.62, 6.27], [3.35, 7.42, 10.84], [0.51, 6.28, 0.31], [0.01, 5.01, 8.75]]}}, "density": {"method": "The volume that VASP's r²SCAN+rVV10 gave after the learned potential's quench.", "known_error": "It was 4% from the measured density (root mean square) in 45 oxide glasses and dense films.", "g_per_cm3": 2.07}, "thermal_conductivity": {"method": "Calculated by the harmonic theory of Allen and Feldman, in r²SCAN+rVV10 without spin, by our plane-wave PAW DFT code. That relaxed the cell's atoms again at its volume, to 0.003 eV/Å, and found its force constants by perturbation theory, at 500 eV and Γ. They were interpolated to 4×4×4 wavevectors, with the long-ranged forces of the Born charges. A mode's diffusivity sums its couplings to the others by the heat flux, and we gave that sum's delta function a Gaussian's standard deviation of 1.9 meV, which is four spacings of the lower half of the modes. The modes have Bose–Einstein statistics, and the structure is frozen at every temperature. Anharmonicity, the long free paths of sound waves, any electrons' heat and a film's interfaces are left out.", "known_error": "It usually reads low, and it failed its check on films. For about 55 bulk oxide glasses at room temperature, it gave a median 0.8 of the measured value, and 0.65 to 1.1 for eight in ten. About a quarter of those were measured as diffusivities, which we multiplied by our own heat capacities. For 19 oxide and nitride films the median was 0.8 too, but that range was 0.5 to 1.6, and it predicted the changes between one laboratory's films no better than assuming none. In–Zn and In–Ga–Zn oxides read 0.45 to 0.75, and no oxide of Hf or Zr could be checked. Other temperatures are nearly unchecked, and the cold values can be much lower still, as Si₃N₄'s was at 100 K.", "at_300_k_w_per_m_k": 0.809, "along_x_y_and_z_at_300_k_w_per_m_k": [0.92, 0.819, 0.688], "by_temperature_w_per_m_k": {"100 K": 0.357, "150 K": 0.517, "200 K": 0.639, "250 K": 0.734, "300 K": 0.809, "400 K": 0.918, "500 K": 0.989, "600 K": 1.04}}, "dielectric_response": {"method": "Perturbation theory in r²SCAN+rVV10 by our DFT code, on a shifted 2×2×2 mesh, with the ions' part from the harmonic modes at Γ. One soft mode can dominate that part in a cell.", "known_error": "These weren't themselves checked against measurements. In 356 oxide cells both constants were a median 2% above those of a method in VASP, whose static constant erred by about 25% against measured oxides. That one was 1.6 to 1.8 times too high for five of nine films with much La or Zr, and only 0.4 to 0.6 of the four highest measured constants, those of Nb₂O₅, SrTa₂O₆, LaLuO₃ and a bismuth borate.", "electronic_dielectric_constant": 2.61, "static_dielectric_constant": 4.43, "mean_born_charges_e": {"B": 2.01, "N": -1.97, "O": -1.74, "Si": 3.29}}, "notes_on_the_results": {"caution": ["In this cell, as last relaxed in r²SCAN+rVV10 by our DFT code, boron has only two neighbours within 2 Å at 6 of 22 sites. The learned potential's fast quench often leaves such atoms, which a real glass needn't have. In r²SCAN+rVV10, cells with them typically have a harmonic mode at 1,800 to 2,100 cm⁻¹, which cells without them lack."]}, "run_times": ["r²SCAN+rVV10 relaxation, perturbation theory with a field and Allen–Feldman sums in our DFT code (99 atoms): 310 s on 16 vCPUs (AMD EPYC)."]}